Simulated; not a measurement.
{"material": "amorphous SiO₂/largely crystalline HfO₂ with an oxide layer of 75% Ge and 25% Sr", "family": "dipole layers between amorphous silica and largely crystalline hafnia", "design": {"dopant": "Ge", "codopant": "Sr", "share": 25}, "added_cations_1e14_per_cm2": {"Ge": 5.44, "Sr": 1.81}, "method": "Learned potentials made this structure. NEP89 quenched the two films, and PET-MAD relaxed them, and then, with every mass set to 25 u, melted the middle of the stack at 5000 K, held it at 3200 K for 4.5 ps, cooled it to 1400 K in 9 ps and then to 100 K, and relaxed it. r²SCAN at 500 eV (PAW, Γ point, dipole correction) then relaxed it for up to 12 steps, towards 0.12 eV/Å. Atoms tagged 0 stayed where the potentials put them, and those tagged 2 moved as one body. The undoped stacks' and crystalline oxides' values were calculated beforehand in the DFT code, with the same PAW files. A threshold shift is the vacuum step of a blank, which is the same stack with a layer of HfO₂, less this stack's.", "check_against_measurements": "This method missed its check: for six elements, differences between mean shifts were 0.32 V off, where 0.25 was allowed and predicting no change gives 0.44. That supports a large change's direction, and not its size. The other quantities are unchecked. No measured shift was compared for Ge. Measured with Sr alone, in other stacks: the most negative of five caps of unknown dose (Kirsch et al., Applied Physics Letters, 2008), whose shifts were 0.25 to 0.6 V in size (Sivasubramani et al., VLSI Symposium 2007).", "limits": "There is no silicon channel, gate metal or fixed charge, and the layer was put at the interface by hand. The potentials have no explicit long-range electrostatics. PET-MAD's energies favour large dipoles more than r²SCAN's do, so it probably exaggerates differences between layers. The slab's free faces can set its gap. The melt's height is fixed by an assumed volume for each oxide, which the added thickness mostly repeats.", "note": "This is one small glass. Its step scatters from glass to glass by 0.6 to 1.2 V, depending on the layer, so only the mean of many is a prediction. A state's shares are as the DFT code divides it among the atoms, and another division would give other shares.", "zero_of_the_shifts": "The blank only adds HfO₂ to HfO₂, which should shift nothing, yet its vacuum step lies 0.26 ± 0.05 V from that of the stack with no layer, for an unknown cause. So the zero of these shifts is unsure by about that much, and those from the blank were mostly more negative than the measured ones.", "threshold_shift_of_all_cells_V": {"mean": -0.5, "standard_error": 0.07, "cells": 128, "mean_from_the_stack_with_no_layer": -0.235}, "r2SCAN": {"vacuum_step_hafnia_less_silica_eV": 0.899, "slab_gap_eV": 3.045, "highest_filled_state_shares": {"O": 0.95, "Si": 0.0, "Hf": 0.05, "Ge": 0.0, "Sr": 0.0}, "lowest_empty_state_shares": {"O": 0.68, "Si": 0.31, "Hf": 0.0, "Ge": 0.01, "Sr": 0.01}, "threshold_shift_V": -1.874, "largest_force_left_eV_per_angstrom": 0.117, "dopants": {"Ge": {"effective_coordination_number": 4.12, "oxygen_bond_angstrom": 1.769, "share_of_its_oxygens_on_Si": 0.05, "share_of_its_oxygens_on_Hf": 0.86}, "Sr": {"effective_coordination_number": 5.16, "oxygen_bond_angstrom": 2.538, "share_of_its_oxygens_on_Si": 0.4, "share_of_its_oxygens_on_Hf": 0.4}}, "Si_O_Si_bridges": 47, "oxygens_on_one_Si": 2, "O_O_bonds": 0}, "structure_from_the_learned_potentials": {"cell_angstrom": [10.5, 10.5, 29.0], "elements": "O O O O O O Si O Si Si Si O O O O O Si Si Si O O O O O O Si Si Si O O O Si O O O O Si O O O O Si O O O O Si Si O O Si Si O O Si O O O O O Si Si Si Si O O O Si O O O Si O O Hf O O Hf O Hf O O O Hf O Hf O O O O Hf O Hf Hf Hf Hf O O O O O O Hf O O O Hf O Hf O O O O Hf O O Hf Hf O O O Hf O O Hf O Hf O O O Hf Hf O O O Hf Hf O O O O Hf O O O O O O Ge Ge O O Sr O O O O Ge Sr Ge O O Ge O O Ge", "tags": "1011100110110100010100100110001000010111100100001000111100111110010101012111221222212211122121112112112221111211222212122112211221112212211122211111111111111111111111", "positions_angstrom": [[7.866, 2.616, 9.733], [5.072, 6.774, 6.379], [4.944, 6.595, 9.975], [7.794, 4.402, 11.45], [0.908, 8.111, 11.828], [7.881, 7.636, 6.042], [1.552, 8.604, 6.384], [5.739, 8.897, 10.481], [4.847, 5.127, 9.291], [4.148, 9.952, 6.217], [8.191, 0.063, 11.628], [2.821, 6.44, 12.111], [2.979, 3.093, 6.286], [5.91, 2.567, 11.617], [3.766, 5.393, 8.109], [9.77, 1.144, 8.474], [4.413, 2.364, 6.518], [5.541, 9.079, 12.082], [8.202, 1.289, 8.878], [4.171, 3.965, 10.191], [1.189, 4.68, 7.868], [5.832, 3.13, 6.21], [4.398, 10.147, 12.487], [2.469, 7.542, 7.249], [9.342, 5.638, 5.321], [1.24, 6.514, 11.575], [3.327, 0.68, 11.778], [9.357, 4.074, 5.768], [6.7, 7.83, 8.234], [0.802, 9.751, 7.248], [1.15, 6.324, 9.923], [0.252, 5.694, 8.729], [4.373, 0.968, 5.67], [9.897, 6.681, 7.729], [2.63, 5.498, 5.786], [7.534, 6.78, 10.444], [3.447, 0.871, 8.671], [8.222, 1.636, 12.132], [0.648, 9.844, 9.824], [6.49, 4.826, 9.09], [1.796, 8.887, 15.02], [7.42, 2.819, 6.49], [1.883, 1.278, 8.488], [4.812, 4.779, 12.511], [0.444, 3.66, 5.68], [4.423, 2.023, 8.106], [1.805, 4.212, 6.411], [0.62, 0.262, 8.487], [7.075, 9.636, 12.44], [3.784, 10.035, 7.81], [9.432, 7.019, 6.189], [6.34, 7.835, 6.656], [3.468, 2.273, 12.204], [9.396, 5.042, 9.482], [6.229, 7.556, 9.746], [1.61, 6.056, 15.391], [8.34, 2.939, 5.082], [7.462, 1.465, 7.423], [5.274, 7.543, 12.689], [3.727, 0.599, 10.22], [4.532, 3.411, 11.676], [7.872, 5.197, 9.966], [4.193, 6.25, 12.928], [3.541, 6.37, 6.834], [8.438, 3.956, 7.166], [7.89, 0.104, 9.995], [2.795, 9.296, 5.512], [7.458, 2.804, 11.294], [5.598, 9.187, 6.092], [9.652, 9.976, 11.97], [0.24, 7.899, 5.645], [0.662, 9.637, 11.424], [7.838, 3.137, 21.9], [8.808, 6.828, 18.506], [3.053, 6.263, 18.906], [6.471, 8.559, 20.267], [7.837, 10.138, 21.901], [3.999, 1.383, 22.397], [2.488, 3.611, 15.346], [1.333, 6.632, 23.492], [7.881, 1.385, 23.858], [10.365, 6.634, 22.099], [10.364, 3.134, 22.101], [7.815, 3.039, 19.647], [2.628, 4.883, 23.869], [1.334, 3.132, 23.493], [1.453, 1.58, 19.82], [1.272, 9.868, 18.595], [9.001, 1.292, 20.263], [7.881, 4.884, 23.856], [6.588, 3.132, 23.487], [9.803, 6.902, 14.542], [9.251, 4.883, 22.385], [2.889, 3.119, 19.807], [8.56, 6.64, 16.414], [7.771, 10.118, 19.725], [0.187, 1.383, 23.913], [7.213, 3.071, 17.544], [9.187, 10.193, 18.22], [5.441, 1.382, 23.918], [2.942, 7.822, 17.564], [9.611, 3.083, 18.572], [1.334, 10.132, 23.493], [0.187, 4.884, 23.915], [2.587, 6.636, 21.911], [3.725, 5.273, 17.294], [10.301, 5.068, 18.689], [8.978, 4.885, 20.232], [5.619, 1.729, 17.291], [10.364, 10.132, 22.102], [6.617, 1.278, 19.124], [3.962, 1.405, 20.323], [5.112, 10.132, 22.106], [6.588, 6.631, 23.486], [2.628, 1.386, 23.87], [5.44, 8.381, 23.918], [3.23, 9.346, 16.39], [9.251, 1.383, 22.385], [3.668, 2.505, 17.944], [2.586, 3.137, 21.91], [7.838, 6.636, 21.9], [7.11, 6.336, 19.721], [6.897, 5.8, 17.326], [2.629, 8.385, 23.867], [4.0, 8.382, 22.396], [3.674, 8.513, 20.211], [10.357, 8.394, 18.713], [5.441, 4.882, 23.918], [7.88, 8.384, 23.855], [0.284, 5.532, 12.354], [2.793, 10.357, 19.83], [10.465, 1.263, 18.538], [0.186, 8.381, 23.915], [5.112, 3.132, 22.106], [9.898, 5.151, 16.769], [6.588, 10.131, 23.487], [9.252, 8.382, 22.385], [0.998, 6.791, 19.161], [4.286, 10.049, 18.279], [5.15, 6.82, 18.982], [5.112, 6.632, 22.104], [3.999, 4.882, 22.397], [2.586, 10.139, 21.911], [3.771, 4.85, 20.273], [5.399, 3.328, 15.893], [6.492, 4.526, 19.854], [6.656, 8.94, 17.912], [0.98, 1.79, 16.846], [6.483, 9.228, 16.155], [0.72, 7.58, 15.323], [1.809, 0.148, 12.032], [10.244, 7.996, 16.734], [0.02, 4.397, 14.51], [4.138, 6.088, 14.535], [1.676, 4.375, 18.801], [7.79, 5.024, 15.048], [6.547, 0.47, 16.097], [3.144, 5.25, 15.712], [7.975, 6.733, 13.093], [6.74, 4.34, 16.35], [4.887, 8.793, 15.585], [3.582, 0.892, 15.988], [5.157, 8.586, 19.044], [7.572, 8.148, 15.343], [9.196, 8.645, 20.301], [2.62, 2.256, 16.506]]}, "structure_after_r2SCAN": {"cell_angstrom": [10.5, 10.5, 29.0], "elements": "O O O O O O Si O Si Si Si O O O O O Si Si Si O O O O O O Si Si Si O O O Si O O O O Si O O O O Si O O O O Si Si O O Si Si O O Si O O O O O Si Si Si Si O O O Si O O O Si O O Hf O O Hf O Hf O O O Hf O Hf O O O O Hf O Hf Hf Hf Hf O O O O O O Hf O O O Hf O Hf O O O O Hf O O Hf Hf O O O Hf O O Hf O Hf O O O Hf Hf O O O Hf Hf O O O O Hf O O O O O O Ge Ge O O Sr O O O O Ge Sr Ge O O Ge O O Ge", "tags": "1011100110110100010100100110001000010111100100001000111100111110010101012111221222212211122121112112112221111211222212122112211221112212211122211111111111111111111111", "positions_angstrom": [[7.822, 2.614, 9.71], [5.072, 6.774, 6.379], [4.926, 6.666, 9.943], [7.811, 4.439, 11.428], [0.973, 8.197, 11.786], [7.881, 7.636, 6.042], [1.552, 8.604, 6.384], [5.729, 9.005, 10.398], [4.855, 5.178, 9.306], [4.148, 9.952, 6.217], [8.22, 0.126, 11.609], [2.866, 6.532, 12.035], [2.979, 3.093, 6.286], [5.909, 2.652, 11.634], [3.766, 5.393, 8.109], [9.77, 1.144, 8.474], [4.413, 2.364, 6.518], [5.541, 9.187, 12.009], [8.202, 1.289, 8.878], [4.185, 4.034, 10.217], [1.189, 4.68, 7.868], [5.832, 3.13, 6.21], [4.412, 10.243, 12.446], [2.469, 7.542, 7.249], [9.342, 5.638, 5.321], [1.277, 6.597, 11.561], [3.327, 0.773, 11.773], [9.357, 4.074, 5.768], [6.7, 7.83, 8.234], [0.802, 9.751, 7.248], [1.148, 6.352, 9.903], [0.252, 5.694, 8.729], [4.373, 0.968, 5.67], [9.897, 6.681, 7.729], [2.63, 5.498, 5.786], [7.526, 6.854, 10.454], [3.447, 0.871, 8.671], [8.224, 1.686, 12.095], [0.642, 9.861, 9.816], [6.497, 4.89, 9.1], [1.907, 9.51, 14.891], [7.42, 2.819, 6.49], [1.883, 1.278, 8.488], [4.788, 4.875, 12.547], [0.444, 3.66, 5.68], [4.423, 2.023, 8.106], [1.805, 4.212, 6.411], [0.62, 0.262, 8.487], [7.082, 9.708, 12.37], [3.784, 10.035, 7.81], [9.432, 7.019, 6.189], [6.34, 7.835, 6.656], [3.467, 2.353, 12.195], [9.385, 5.072, 9.475], [6.219, 7.618, 9.754], [1.708, 6.705, 15.339], [8.34, 2.939, 5.082], [7.462, 1.465, 7.423], [5.332, 7.645, 12.544], [3.736, 0.652, 10.214], [4.534, 3.503, 11.72], [7.874, 5.273, 9.996], [4.23, 6.393, 12.877], [3.541, 6.37, 6.834], [8.438, 3.956, 7.166], [7.926, 0.1, 9.977], [2.795, 9.296, 5.512], [7.452, 2.858, 11.279], [5.598, 9.187, 6.092], [9.669, 10.024, 11.968], [0.24, 7.899, 5.645], [0.685, 9.711, 11.423], [7.941, 3.962, 21.817], [8.886, 7.655, 18.427], [3.133, 7.078, 18.91], [6.555, 9.384, 20.18], [7.94, 10.963, 21.817], [4.102, 2.208, 22.314], [2.55, 4.272, 15.3], [1.437, 7.457, 23.409], [7.984, 2.21, 23.774], [10.469, 7.459, 22.015], [10.468, 3.959, 22.017], [7.894, 3.852, 19.584], [2.731, 5.708, 23.785], [1.437, 3.957, 23.41], [1.548, 2.38, 19.744], [1.376, 10.673, 18.495], [9.091, 2.099, 20.18], [7.984, 5.709, 23.772], [6.691, 3.956, 23.404], [9.911, 7.532, 14.458], [9.354, 5.708, 22.302], [2.986, 3.925, 19.737], [8.624, 7.398, 16.367], [7.873, 10.912, 19.666], [0.291, 2.208, 23.83], [7.269, 3.829, 17.5], [9.27, 11.001, 18.132], [5.544, 2.207, 23.835], [3.056, 8.572, 17.488], [9.685, 3.904, 18.525], [1.437, 10.956, 23.41], [0.29, 5.709, 23.831], [2.69, 7.461, 21.828], [3.777, 5.999, 17.318], [10.389, 5.897, 18.664], [9.051, 5.725, 20.166], [5.692, 2.445, 17.263], [10.467, 10.957, 22.018], [6.7, 2.046, 19.062], [4.068, 2.214, 20.231], [5.215, 10.957, 22.022], [6.691, 7.456, 23.403], [2.732, 2.211, 23.786], [5.544, 9.206, 23.835], [3.321, 10.031, 16.257], [9.354, 2.208, 22.302], [3.698, 3.181, 17.853], [2.689, 3.962, 21.826], [7.942, 7.461, 21.817], [7.202, 7.159, 19.687], [6.96, 6.574, 17.258], [2.732, 9.21, 23.784], [4.103, 9.207, 22.312], [3.771, 9.335, 20.113], [10.443, 9.22, 18.593], [5.544, 5.707, 23.835], [7.983, 9.209, 23.771], [0.302, 5.669, 12.37], [2.896, 11.179, 19.739], [10.533, 2.075, 18.501], [0.29, 9.206, 23.832], [5.215, 3.957, 22.022], [9.977, 5.939, 16.75], [6.691, 10.956, 23.404], [9.355, 9.207, 22.301], [1.082, 7.623, 19.08], [4.391, 10.845, 18.137], [5.229, 7.614, 18.933], [5.216, 7.456, 22.02], [4.102, 5.707, 22.313], [2.689, 10.964, 21.828], [3.887, 5.638, 20.194], [5.429, 4.055, 15.882], [6.594, 5.348, 19.785], [6.737, 9.671, 17.792], [0.972, 2.6, 16.757], [6.561, 9.966, 16.046], [0.817, 8.223, 15.248], [1.804, 0.257, 11.992], [10.338, 8.753, 16.619], [0.065, 4.907, 14.695], [4.236, 6.496, 14.47], [1.738, 5.177, 18.798], [7.845, 5.718, 15.024], [6.589, 1.216, 16.003], [3.209, 5.873, 15.74], [8.061, 7.228, 13.124], [6.764, 5.092, 16.329], [4.987, 9.492, 15.435], [3.536, 1.557, 15.827], [5.25, 9.381, 18.942], [7.675, 8.892, 15.241], [9.311, 9.459, 20.211], [2.651, 2.913, 16.436]]}, "run_times": ["melt and quench of 2 cells with the learned potential PET-MAD, 64 runs (166 atoms): 2,012 to 7,295 s each on 4 vCPUs (AMD EPYC, Intel Xeon).", "r²SCAN relaxation, 128 runs (166 atoms): 103 to 1,021 s each on 16 vCPUs (AMD EPYC, Intel Xeon).", "HSE06 single point, 4 runs (166 atoms): 735 to 802 s each on 16 vCPUs (AMD EPYC, Intel Xeon)."]}